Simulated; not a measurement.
{"series": "A metal's adatom takes a ligand from the terrace and desorbs (the metal and its face: Al on Al(111); the element that it takes: F; the atoms of that element that it already has: 1; its other ligands, which are O atoms: 0)", "what_changes": "the atoms of that element on the cell's terrace", "about": "These values are gathered from the members' own records, and the series may have further members that aren't given here. A pair of members is compared in the methods that have both. The methods disagree on it if two put it in opposite orders, each by more than any stated margin, and it's otherwise too close to tell if one is within that margin. Signs are counted likewise. A percentage is null where the mean size is within the margin. Agreement between methods doesn't show that they're right.", "quantities": [{"quantity": "the barrier to the ligand's uptake, from the lowest earlier minimum, in eV", "methods_and_checks": ["Plane-wave PAW DFT on slabs in the DFT code, with no zero-point terms. A learned potential proposed the structures, r²SCAN+rVV10 converged them, and any other method is a single point on those. This sort of step hasn't been checked against measurements. In a related check of 14 measured bonds of H, O, Cl and I atoms to metals, r²SCAN+rVV10 overbound by a mean 12% (28% in the four with a halogen), where RPBE erred by 5%. RPBE has no dispersion term, so can put a state that dispersion binds, as it does a large adsorbed molecule, far too high. The methods' agreement is therefore also counted without it. Each member's path starts from just one arrangement. So a difference of several tenths of an eV, or as much as a barrier itself, may only reflect the side from which the ligand comes, or a missed path."], "agreement": {"margin": 0.03, "all methods but RPBE": {"on_each_pair's_order": {"agree": 0, "disagree": 0, "too_close_to_tell": 1}}, "all methods": {"on_each_pair's_order": {"agree": 0, "disagree": 0, "too_close_to_tell": 1}}, "rev-vdW-DF2 against r²SCAN+rVV10": {"on_each_pair's_order": {"agree": 0, "disagree": 0, "too_close_to_tell": 1}, "mean_difference": 0.005, "mean_absolute_difference_as_percent_of_the_mean_size": null}, "RPBE against r²SCAN+rVV10": {"on_each_pair's_order": {"agree": 1, "disagree": 0}, "mean_difference": 0.005, "mean_absolute_difference_as_percent_of_the_mean_size": null}}}, {"quantity": "the reaction energy of the ligand's uptake, to the lowest adsorbed product found, in eV"}, {"quantity": "the desorption energy of the lowest adsorbed product found, in eV"}, {"quantity": "the reaction energy, to the product in the gas, in eV"}]}